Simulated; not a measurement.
{"formula": "Ta5Nb4Pd2", "space_group": "C2/m", "property": "electric field gradients and quadrupole couplings", "method": {"name": "r²SCAN", "program": "our DFT code", "known_error": "In our tests on 74 crystals, 83 quadrupole couplings of various elements lay typically 10% from the measured ones, and within 25% four times in five, though small ones can be far off."}, "notes": ["The gradients are for atoms at rest. Vzz is the tensor's principal value of largest size. A coupling is the size of eQVzz/h, for the isotope's tabulated quadrupole moment Q (Stone, IAEA, INDC(NDS)-0833, 2021). A site's number counts its element's sites in the structure's order.", "Spin–orbit coupling is left out, which can move the gradients at and beside Ta. In our tests it moved some heavy elements' by next to nothing, and Bi's in Bi₂Se₃ by over half.", "The gradient at Pd is what is left of large parts that cancel. In our repeats of gradients over 0.3 × 10²¹ V/m² that passed our other checks, our DFT code's and VASP's sizes differed by over a quarter at 3 of 36 sites of Pd and 12 of 55 of Pt."], "caution": "Some of these results are doubtful; see the notes after them.", "structure": {"cell": {"a": 17.04, "b": 3.284, "c": 7.162, "beta": 106.49}, "sites": [["Ta", "2a", 0, 0, 0], ["Ta", "4i", 0.2735, 0, 0.366], ["Ta", "4i", 0.3639, 0, 0.8279], ["Nb", "4i", 0.1818, 0, 0.9032], ["Nb", "4i", 0.4569, 0, 0.2809], ["Pd", "4i", 0.0997, 0, 0.4456]], "relaxed_in": "r²SCAN", "starting_structure": "a calculated one from the Alexandria database"}, "values": {"sites": {"Ta1": {"Vzz_1e21_V_per_m2": 19.2, "asymmetry": 0.22, "isotope": "181Ta", "quadrupole_coupling_size_MHz": 1470, "highest_NQR_line_MHz": 313}, "Ta2": {"Vzz_1e21_V_per_m2": 13.0, "asymmetry": 0.41, "isotope": "181Ta", "quadrupole_coupling_size_MHz": 996, "highest_NQR_line_MHz": 210}, "Ta3": {"Vzz_1e21_V_per_m2": 7.23, "asymmetry": 0.15, "isotope": "181Ta", "quadrupole_coupling_size_MHz": 554, "highest_NQR_line_MHz": 119}, "Nb1": {"Vzz_1e21_V_per_m2": 2.85, "asymmetry": 0.11, "Vzz_axis": "at 58° to its shortest bond (to Ta)", "isotope": "93Nb", "quadrupole_coupling_size_MHz": 22.1, "highest_NQR_line_MHz": 3.67}, "Nb2": {"Vzz_1e21_V_per_m2": 3.72, "asymmetry": 0.05, "Vzz_axis": "along its bonds to Nb and Ta", "isotope": "93Nb", "quadrupole_coupling_size_MHz": 28.8, "highest_NQR_line_MHz": 4.8}, "Pd": {"Vzz_1e21_V_per_m2": 9.93, "asymmetry": 0.25, "isotope": "105Pd", "quadrupole_coupling_size_MHz": 158, "highest_NQR_line_MHz": 47.0}}}, "ground_state": {"method": "r²SCAN", "program": "our DFT code", "energy_above_hull_meV_per_atom": 53, "magnetic_order": "none"}, "notes_on_the_results": {"notes": ["By Löwdin's projections, Nb1's d orbitals hold 4.43 electrons, and dxy + dx²−y² − (dxz + dyz)/2 − dz² is 0.00, with z along the axis of Vzz; Nb2's d orbitals hold 4.27 electrons, and dxy + dx²−y² − (dxz + dyz)/2 − dz² is 0.00, with z along the axis of Vzz. These counts move charge from anions to cations, so they compare only between sites with like neighbours, and to about 0.03 electron. A positive imbalance makes Vzz more positive, but uneven p orbitals, which aren't counted, often outweigh it.", "At Ta1, Ta2, Ta3 and Pd, a coarser mesh of k-points may change the gradient by up to a quarter, or by 0.04 × 10²¹ V/m² where it is small."]}, "run_times": {"this_property": ["Our DFT code, r²SCAN single point with electric field gradients, 2 runs (11 atoms): 12 s (450 k-points) and 27 s (1,125 k-points) on 16 vCPUs (AMD EPYC).", "Our DFT code, r²SCAN single point (11 atoms, 450 k-points): 22 s on 16 vCPUs (AMD EPYC).", "Together these used 16 vCPU-minutes."]}}